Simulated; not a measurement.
{"formula": "Mg8RhBi2", "space_group": "C2/m", "property": "orbital make-up of the electronic states", "method": {"name": "r²SCAN, with Löwdin's projections of the states", "program": "our DFT code", "known_error": "In our tests on 61 crystals, our DFT code and VASP agreed within 0.05 eV on a centre and 1 point on a share nine times in ten, but another choice of orbitals often changes a share by 10 to 60% of itself, and typically moves a centre by 0.1 eV, or by 0.3 for an early metal's d and 0.7 for a metal's p."}, "notes": ["Our DFT code projects the states on free atoms' orbitals, made orthogonal by Löwdin's method, and our own script averages over energy, so counts and shares are approximate.", "A shell's centre is the mean energy of the middle 80% of its filled states, over all its element's atoms, and its marks are the means around their 10% and 90% points. Its count includes its share of the bonds, so a formally empty shell has one too.", "Energies are from the Fermi level, and states are counted down to −12 eV, or −17 for Bi 6s and Bi 6p. A shell may have gaps between its marks, so its centre is a mean and needn't be a level. Weight in a distant band can pull a mark far out, and the centre too.", "Densities of states are of both spins, and are converged to about 5%, except beside narrow peaks and in dips. Those at the Fermi level are averaged over about 0.1 eV, so beside a steep edge they take in its tail.", "These states are calculated without spin–orbit coupling, which would split Bi 6p."], "caution": "Some of these results are doubtful; see the notes after them.", "structure": {"cell": {"a": 17.007, "b": 4.662, "c": 6.859, "beta": 112.62}, "sites": [["Mg", "4i", 0.0804, 0, 0.4149], ["Mg", "4i", 0.1417, 0, 0.9297], ["Mg", "4i", 0.3354, 0, 0.7617], ["Mg", "4i", 0.477, 0, 0.1865], ["Rh", "2a", 0, 0, 0], ["Bi", "4i", 0.3129, 0, 0.3093]], "relaxed_in": "r²SCAN", "starting_structure": "a calculated one from the Alexandria database"}, "values": {"filled_shells": {"Rh 4d": {"electrons_per_atom": 9.0, "centre_eV": -2.51, "lower_mark_eV": -3.4, "upper_mark_eV": -1.7}, "Bi 6s": {"electrons_per_atom": 1.9, "centre_eV": -11.68, "lower_mark_eV": -12.0, "upper_mark_eV": -8.2}, "Bi 6p": {"electrons_per_atom": 4.8, "centre_eV": -3.22, "lower_mark_eV": -5.3, "upper_mark_eV": -1.3}}, "states_at_the_fermi_level_per_eV_per_atom": 0.32, "mean_states_per_eV_per_atom_in_ranges_from_the_fermi_level": {"−1.5 to 0 eV": 0.27, "−0.3 to 0 eV": 0.26, "0 to 0.3 eV": 0.44, "0 to 1.5 eV": 0.41}, "shares_at_the_fermi_level_percent": {"Rh 4d": 11, "Bi 6p": 7, "Bi 6s": 1, "the rest": 81}, "states_at_the_fermi_level_per_eV_per_atom_of_its_element": {"Rh 4d": 0.39, "Bi 6s": 0.019, "Bi 6p": 0.12}}, "ground_state": {"method": "r²SCAN", "program": "our DFT code", "energy_above_hull_meV_per_atom": 88, "magnetic_order": "none"}, "notes_on_the_results": {"notes": ["Within 1.5 eV of the Fermi level the density of states, per eV and atom and averaged over about 0.1 eV, is highest (0.48) at +0.95 eV. Within 1.5 eV of the Fermi level it is lowest (0.19) at −0.50 eV.", "The rest of the states lies in shells that aren't named, such as most elements' outer s, or in no orbital, as between the atoms. At the Fermi level it is so large that the named shells are a poor description. Most metals' empty p shells aren't projected on, so their neighbours' counts and shares take in part of that weight."]}, "run_times": {"this_property": ["Our DFT code, r²SCAN single point with density of states (11 atoms, 384 k-points, 2,475-point k-mesh for the density of states): 78 s on 16 vCPUs (AMD EPYC)."]}}